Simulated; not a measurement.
{"formula": "Ta2S", "space_group": "P4/nmm", "property": "optical response and colour of a metal", "method": {"name": "r²SCAN+rVV10", "program": "dft", "known_error": "In our tests on 21 metals, its reflectance near 633 nm missed the measured one by 4 percentage points in the median, but by 19 to 28 in copper, TiN and AuAl₂, and in an earlier test by 38 in VN."}, "notes": ["The spectrum is that of independent particles, without local fields or spin–orbit coupling. The free electrons' damping isn't calculated, but taken as 0.1 eV. The transitions between bands are smeared by 0.1 eV, and their lifetimes, which would smooth peaks and dips, are left out.", "A reflectance is a flat surface's at normal incidence, and the colour is that of its mirror reflection in daylight. They and ε are means over polarisations. The film is free-standing and has that mean ε, and the sunlight is AM1.5G. The sphere is far smaller than the wavelength, and a value for a range is a mean over photon energy.", "The lowest plasmon is taken as the first energy at which ε₁ rises through zero with an ε₂ under 2, or under 5 if that zero is sharp. The strongest peak of energy loss can lie far higher. Over 8 eV ε₁ often grazes zero, so the plasmon can be many eV wide, and another zero could have counted. Its energy hasn't been tested against measurement."], "structure": {"origin_choice": 2, "cell": {"a": 3.309, "c": 9.259}, "sites": [["Ta", "2c", 0.25, 0.25, 0.0839], ["Ta", "2c", 0.25, 0.25, 0.7314], ["S", "2c", 0.25, 0.25, 0.3733]], "relaxed_in": "r²SCAN+rVV10", "starting_structure": "a calculated one from the Alexandria database"}, "values": {"unscreened_plasma_energy_of_free_electrons_eV": 3.55, "least_unscreened_plasma_energy_over_polarisations_eV": 2.64, "polarisation_of_plasmon_and_onset": "across c", "lowest_plasmon_eV": 22.86, "interband_onset_eV": null, "reflectance_percent": {"450 nm": 45, "550 nm": 50, "633 nm": 57, "650 nm": 58}, "permittivity_at_633_nm": {"ε1": -4.3, "ε2": 18}, "interband_ε2": {"0.5 eV": 72, "0.75 eV": 55, "1 eV": 44, "1.25 eV": 39, "1.5 eV": 26, "2 eV": 17, "3 eV": 13, "5 eV": 9.8}, "plasmonic_quality_−ε1/ε2_at_633_nm": 0.24, "colour_CIELAB": {"L*": 77, "a*": 3, "b*": 6, "C*": 7}, "sunlight_absorbed_by_an_opaque_piece_percent": 42, "daylight_through_a_10_nm_film_percent": 29, "width_of_hyperbolic_range_eV": 0.0, "absorption_of_a_small_sphere_in_water_um2_per_um3": {"400 to 700 nm": 16, "700 to 1350 nm": 4.4}, "mean_interband_ε2_from_800_to_2500_nm": 46}, "ground_state": {"method": "r²SCAN+rVV10", "program": "dft", "energy_above_hull_meV_per_atom": 50, "magnetic_order": "none"}, "notes_on_the_results": {"notes": ["The free electrons' plasma energy is 3.55 eV (3.9 across c and 2.6 along c). The plasmon is given for light polarised across c, where the crystal conducts best. That polarisation's ε₁ first rises through zero at 2.78 eV, but with an ε₂ of 13 that is too damped to count as a plasmon. The lowest zero that is sharp, or has little loss, is the plasmon at 22.86 eV.", "Up to 8 eV, the mean ε₂ of the transitions between bands has local peaks of 14 at 4.2 eV and 13 at 5.6 eV. For light polarised across c, the ε₂ of the transitions between bands is already over 1 at 0.3 eV, the lowest energy that is looked at, so no onset is given. A clear window, in which it stays under 1 just above the plasmon, is looked for only where the plasmon lies under 5 eV.", "At 633 nm, by axis, ε is −8.1 + 19i across c and 3.4 + 17i along c. Depending on the polarisation, it reflects 62% across c and 48% along c, a contrast of 15 points by the unrounded values.", "The absorption of a small sphere of it in water has no strong, clear peak between 0.5 and 5 eV, but rises to 43 μm² per μm³ by 5 eV. The sphere's plasmon needs ε₁ near −3.5 and a small ε₂.", "From 0.51 eV to 2.77 eV, ε₁ is negative for one polarisation and positive for another, and that is the widest of several such stretches. But to count as hyperbolic it has to be larger in size than ε₂ in both, and no such range is 0.05 eV wide. Within that stretch it comes nearest at 2.16 eV, where ε is −4.4 + 15i across c and 4.3 + 15i along c.", "The remaining notes are on the crystal's structure and ground state.", "Another structure of this formula, a measured one (COD 2106954) in space group Pbcm, lies 28 meV per atom below the crystal.", "Spin–orbit coupling takes the ground state's density of states at the Fermi level from 0.61 to 0.48 per eV per atom."]}, "run_times": {"this_property": ["r²SCAN+rVV10 single point with independent-particle optics (6 atoms, 588 k-points, 51 empty bands): 13 min on 4 vCPUs (AMD EPYC)."]}}